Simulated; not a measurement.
{"step": "RuO(Me-amd)* → RuO* + Me-amd*", "abbreviations": {"Me-amd": "N,N'-dimethylacetamidinate, C4H9N2"}, "face": "Ru(10-15)", "about": "Part of a network of reactions for the thermal atomic layer deposition of Ru on itself. The slab was cut from the crystal at rev-vdW-DF2's lattice (a = 2.711, c = 4.276 Å), and is 7.2 Å thick, with its lowest 50% of atoms held. It has narrow (0001) terraces, between steps of both close-packed sorts. In rev-vdW-DF2's tests of this slab with Cl, CO and an adatom, a finer k-mesh than the energies' moved an energy of adsorption by up to 0.01 eV (0.6%), a wider cell (where the site was the same) by 0.01 eV (0.6%), and more held layers by 0.13 eV (7.0%), where the percentages are of those energies' mean size.", "method": "Plane-wave PAW DFT in our DFT code. rev-vdW-DF2 made the structures and vibrations, from starts that learned potentials proposed, and r²SCAN+rVV10, optB88-vdW and RPBE are single points on those structures. optB88-vdW is close kin to rev-vdW-DF2, so their agreement shows little, and RPBE has no dispersion, so it binds large fragments too weakly. A star marks what is adsorbed. Each fragment is alone in its cell on a clean face, where a film that grows is crowded and rough. Energies are electronic, with no zero-point energy unless they say so. The slab is Ru80, with its lowest 40 atoms held, in a cell of 1.35 nm² by 25 Å, with a dipole correction. Its k-mesh is 2×2 shifted for structures and 3×3 for energies, which are extrapolated from a Gaussian smearing of 0.2 eV. Each energy had a search for lower electronic states. rev-vdW-DF2's also tested for a magnet, and the other methods have spin only where it found one. Wavenumbers are with the slab held still, so by the reduced mass the stretch of a bond to one of its atoms is too low, by up to about half where that atom is much the lighter. Reactants and products are each at their lowest found, and apart, from runs that aren't among those timed here. Atoms count as bonded within 1.22 times the sum of their covalent radii plus 0.1 Å, and hollows of different stacking aren't told apart.", "search": "The learned potential PET-MAD began 32 scans, and refined the lowest, which it also tried at 24 other places. Another learned potential climbed from 32 copies of the lowest tops. DFT tried 4 of the lowest paths, and a lower one may exist. Moves between sites and conformers are taken to be faster than the step. One calculator jumped between all these structures, which is the likely cause of any warning on its trajectory's energy.", "known_errors": ["Against 15 barriers of small molecules on Ru, Rh, Ir and NiAl, derived from measurements (three are those of functionals that match molecular beams, one of them RPBE), the mean absolute error was 0.41 eV (46% of the mean size) in rev-vdW-DF2, 0.50 (55%) in r²SCAN+rVV10, 0.35 (39%) in optB88-vdW and 0.16 (18%) in RPBE. On average rev-vdW-DF2 put the 7 from the gas 0.56 eV (77%) too low, the 5 splittings on the surface 0.29 eV (31%) too low and the 3 recombinations 0.28 eV (22%) too high. In rev-vdW-DF2, 29 differences between them of over 0.2 eV (0.87 on average) were 58% off, and 86% had the right sign. So rev-vdW-DF2 missed our pass mark (0.2 eV and 25%, with differences under 50% off and 85% right in sign). RPBE met it. Trends between faces are barely tested. No measured case had a halogen, a precursor or a large ligand, or was on Mo or a silicide.", "In all 26 whole reactions that were checked against tabulated enthalpies (of metal halides, carbonyls and RuO₄), all four methods put the way from the gaseous precursor to the film too far uphill, by a mean 1.6 to 1.9 eV a molecule (47% to 57% of the mean size). Their spread doesn't show this error, and how it's shared among the steps is unknown.", "A random 162 steps were searched again on PET-MAD alone, about three times as hard and from another seed. In rev-vdW-DF2 its top was over 0.1 eV lower (about 14% of a typical barrier) in 24, and that much higher in 11. Only 10 of the lower ones were converged saddles that lead to the products, and those were at most 0.5 eV lower.", "As a test of the program alone, VASP made r²SCAN+rVV10 single points on the same structures for 1099 steps of smaller fragments without spin. Its barriers differed from our DFT code's by a mean 0.004 eV (0.6% of their mean size), and by at most 0.03."], "outcome": "The top is a saddle that was converged on DFT's forces, with a negative curvature along its mode. DFT relaxations from its two sides gave the structures before and after it. Those could stop at 0.05 eV/Å, so either may be a shelf and no true minimum.", "top_above_the_reactants_eV": {"rev-vdW-DF2": 0.77, "r²SCAN+rVV10": 0.82, "optB88-vdW": 0.77, "RPBE": 0.76, "range": "0.06 eV, 8% of their mean size (0.05 eV without RPBE)"}, "reaction_energy_eV": {"rev-vdW-DF2": -0.33, "r²SCAN+rVV10": -0.43, "optB88-vdW": -0.38, "RPBE": -0.78, "range": "0.45 eV, 94% of their mean size (0.10 eV without RPBE)", "signs": "agree"}, "rates": {"about": "By transition-state theory, at kT/h over the highest in free energy of the top and the two sides, with no tunnelling, diffusion or count of equivalent paths. Where two fragments meet, a constant is per site, and is to be multiplied by both coverages. The adsorbate's atoms vibrate harmonically on a rigid slab, with imaginary modes and those under 50 cm⁻¹ raised to that, which understates the entropy of what is loosely bound.", "°C": [200, 300, 400], "forward": {"rev-vdW-DF2_zero_point_change_to_the_top_eV": -0.04, "rev-vdW-DF2_prefactor_over_the_top_at_300_°C_per_s": "9.5e+12", "log10_rate_constant_per_s": {"rev-vdW-DF2": [5.2, 6.6, 7.6], "r²SCAN+rVV10": [4.7, 6.2, 7.2], "optB88-vdW": [5.2, 6.6, 7.6], "RPBE": [5.3, 6.7, 7.7], "range": [0.6, 0.5, 0.5], "range_without_RPBE": [0.5, 0.4, 0.4]}}, "backward": {"rev-vdW-DF2_zero_point_change_to_the_top_eV": -0.04, "rev-vdW-DF2_prefactor_over_the_top_at_300_°C_per_s": "7.1e+11", "log10_rate_constant_per_s": {"rev-vdW-DF2": [0.5, 2.5, 3.9], "r²SCAN+rVV10": [-1.1, 1.2, 2.8], "optB88-vdW": [-0.1, 2.0, 3.5], "RPBE": [-4.2, -1.4, 0.6], "range": [4.7, 3.9, 3.3], "range_without_RPBE": [1.6, 1.3, 1.1]}}}, "in_rev-vdW-DF2": {"apart": {"RuO(Me-amd)*": "Ru to 5 Ru; N to 2 Ru; C to 1 Ru; N to 1 Ru; O to 2 Ru", "RuO*": "Ru to 5 Ru; O to 2 Ru", "Me-amd*": "N to 1 Ru (×2)"}, "along_the_path": {"before": {"eV_against_the_top_on_the_structures_mesh": -0.76, "parting_Ru1–N12_Å": 2.03, "bonded": "Ru to 5 Ru; N to 2 Ru; C to 1 Ru; N to 1 Ru; O to 2 Ru"}, "top": {"eV_against_the_top_on_the_structures_mesh": 0.0, "parting_Ru1–N12_Å": 2.63, "bonded": "Ru to 5 Ru; N to 2 Ru (×2); C to 1 Ru; O to 2 Ru"}, "after": {"eV_against_the_top_on_the_structures_mesh": -0.07, "parting_Ru1–N12_Å": 3.01, "bonded": "Ru to 5 Ru; N to 2 Ru (×2); C to 1 Ru; O to 2 Ru"}}, "at_the_top": {"bonds_to_the_slab_Å": {"Ru1–Ru(s)": [2.48, 2.51, 2.53, 2.72, 2.8], "N6–Ru(s)": [2.1, 2.12], "C7–Ru(s)": [2.12], "N12–Ru(s)": [2.09, 2.34], "O17–Ru(s)": [2.0, 2.01]}, "own_bonds_Å": {"C2–N6": 1.46, "N6–C7": 1.4, "C7–C8": 1.5, "C7–N12": 1.46, "N12–C13": 1.48, "Ru1–O17": 1.99}, "bader_charge_e": -1.19, "bader_charges_e": {"Ru1": 0.32, "C2": 0.34, "N6": -1.04, "C7": 0.57, "C8": 0.02, "N12": -0.98, "C13": 0.3, "O17": -0.89}, "work_function_eV": {"clean": 4.87, "with_it": 4.21}, "d_band_centre_of_the_bonded_atoms_when_clean_eV": -1.44, "largest_move_of_a_slab_atom_Å": 0.14, "wavenumbers_cm-1": "215i 105 113 123 135 144 160 170 178 194 209 237 255 298 343 349 351 368 432 475 533 594 733 871 993 1003 1063 1072 1078 1092 1122 1180 1297 1349 1377 1389 1403 1413 1415 1422 1427 1428 2891 2901 2910 2952 2958 2979 2995 3003 3018", "structure_Å": "Ru1 0.00 0.00 0.68; C2 -5.17 -1.83 2.29; H3 -5.39 -0.83 2.68; H4 -5.01 -2.52 3.13; H5 -6.03 -2.18 1.70; N6 -4.00 -1.82 1.42; C7 -2.80 -1.17 1.72; C8 -2.61 -0.34 2.96; H9 -1.69 0.26 2.87; H10 -3.45 0.37 3.09; H11 -2.54 -0.96 3.86; N12 -1.68 -1.95 1.22; C13 -0.93 -2.75 2.21; H14 -0.42 -2.10 2.94; H15 -0.18 -3.36 1.69; H16 -1.62 -3.42 2.76; O17 1.84 0.16 1.42; Ru(s) 0.83 0.04 -1.68; Ru(s) -1.57 1.24 -0.80; Ru(s) -1.28 -1.60 -0.81; Ru(s) 2.11 1.61 0.07; Ru(s) 2.45 -1.21 0.08; Ru(s) -3.62 -0.41 -0.09; Ru(s) -3.24 -3.12 -0.08"}}, "run_times": ["a search for a fragment's poses with the learned potential PET-MAD (97 atoms): 875 s on 16 vCPUs (AMD EPYC).", "a search for a step's saddles with the learned potential PET-MAD (97 atoms): 1,020 s on 16 vCPUs (AMD EPYC).", "rev-vdW-DF2 search for a saddle and its ends in our DFT code, with the learned potential PET-MAD choosing the steps, 2 runs (97 atoms): 2,254 to 2,700 s each on 16 vCPUs (Intel Xeon).", "rev-vdW-DF2 relaxation of a slab in our DFT code (80 atoms): 45 s on 16 vCPUs (AMD EPYC).", "rev-vdW-DF2 single point on a slab in our DFT code, with a search for lower electronic states, 3 runs (80 to 97 atoms): 31 to 978 s each on 16 vCPUs (AMD EPYC, Intel Xeon).", "r²SCAN+rVV10 single point on a slab in our DFT code, with a search for lower electronic states, 2 runs (80 to 97 atoms): 170 to 462 s each on 16 vCPUs (AMD EPYC, Intel Xeon).", "optB88-vdW single point on a slab in our DFT code, with a search for lower electronic states, 2 runs (80 to 97 atoms): 45 to 79 s each on 16 vCPUs (AMD EPYC).", "RPBE single point on a slab in our DFT code, with a search for lower electronic states, 2 runs (80 to 97 atoms): 39 to 123 s each on 16 vCPUs (AMD EPYC, Intel Xeon).", "searches for saddles and their ends with a learned potential, and not DFT (97 atoms): 13 s on one shared H100.", "rev-vdW-DF2 force constants of an adsorbate by finite differences in our DFT code, 3 runs (97 atoms): 844 to 2,014 s each on 16 vCPUs (AMD EPYC, Intel Xeon)."]}